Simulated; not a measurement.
{"formula": "MgTi4Se8", "space_group": "C2/m", "property": "relaxed structure and formation energy", "method": {"name": "r²SCAN", "program": "dft", "known_error": "On compounds other than oxides and halides in our tests, it missed measured formation enthalpies by 0.06 eV per atom and volumes by 1.6% on average. Its competing phases and elements may have used any of our builds. Put on one zero, their energies agreed within 0.13 meV per atom in nine of ten, but about one magnetic run in fifty ended in another state."}, "notes": ["A learned potential took the relaxation's first steps, and DFT finished it. No distortion of lower symmetry was looked for, except any that an order of spins or orbitals brings, so the crystal may be unstable against one.", "The hull is built from a list of measured and predicted phases of these elements, in the same method. Most of those were relaxed by a learned potential and then loosely by DFT, which in a few left the potential's cell as it was.", "In our tests the cohesive energies of 22 transition metals missed by 0.4 eV per atom on average, and a compound carries its elements' errors in proportion.", "The states at the Fermi level are averaged over about 0.1 eV.", "A label such as Ti1 counts that element's sites, in the structure's order.", "The formation energy is relative to hcp Mg, ω-Ti (lower in r²SCAN than its usual form) and trigonal Se.", "Without a U, r²SCAN can turn an insulating sulfide or selenide with moments into a metal, as r²SCAN did GaV₄S₈ in our tests, though most such metals had no gap in HSE06 either."], "caution": "Some of these results are doubtful; see the notes after them.", "structure": {"cell": {"a": 12.485, "b": 7.224, "c": 8.889, "beta": 133.83}, "sites": [["Mg", "2a", 0, 0, 0], ["Ti", "4h", 0, 0.2617, 0.5], ["Ti", "4i", 0.259, 0, 0.5097], ["Se", "4i", 0.029, 0, 0.7268], ["Se", "4i", 0.4631, 0, 0.2575], ["Se", "8j", 0.2159, 0.2497, 0.2607]], "relaxed_in": "r²SCAN", "before_relaxation": {"source": "a calculated one from the Alexandria database", "space_group": "C2/m", "cell": {"a": 12.398, "b": 7.173, "c": 8.944, "beta": 133.21}, "sites": [["Mg", "2a", 0, 0, 0], ["Ti", "4h", 0, 0.2624, 0.5], ["Ti", "4i", 0.257, 0, 0.5054], ["Se", "4i", 0.0314, 0, 0.7291], ["Se", "4i", 0.4632, 0, 0.2575], ["Se", "8j", 0.2157, 0.2521, 0.2603]]}}, "values": {"formation_energy_eV_per_atom": -1.349, "energy_above_hull_meV_per_atom": 4, "cohesive_energy_eV_per_atom": 4.48, "band_gap_eV": 0.0, "states_at_fermi_level_per_eV_per_atom": 0.5, "unenhanced_sommerfeld_coefficient_mJ_per_K2_per_mol_of_atoms": 1.18, "density_g_per_cm3": 4.87, "volume_Å3_per_atom": 22.25, "magnetic_order": "ferromagnetic", "kind_of_order_is_decided_in_this_method": false, "net_moment_μB_per_formula_unit": 1.98, "dimensions_of_bonding": 3, "is_polar": false, "nearest_neighbours_Å": {"Ti–Se": 2.52, "Mg–Se": 2.69}, "neighbours": {"Mg": "6 Se at 2.69 Å [MgSe₆ octahedron, angles 84 to 96°]", "Ti1": "6 Se (2 at 2.54, 2 at 2.58 and 2 at 2.60 Å) [TiSe₆ octahedron, angles 87 to 95°]", "Ti2": "6 Se at 2.52 to 2.62 Å [TiSe₆ octahedron]", "Se1": "3 Ti (2 at 2.60 and 1 at 2.62 Å) and 1 Mg at 2.69 Å", "Se2": "3 Ti (1 at 2.52 and 2 at 2.54 Å)", "Se3": "3 Ti (2 at 2.58 and 1 at 2.61 Å) and 1 Mg at 2.69 Å"}, "shortest_distances_of_other_pairs_Å": {"Mg–Ti": 3.27, "Ti–Ti": 3.44}, "lowest_mixture_of_other_formulas": [{"formula": "Ti13Se24", "space_group": "P-1", "share_of_atoms": 0.534, "formation_energy_eV_per_atom": -1.317, "structure_is_by_analogy": true}, {"formula": "Ti5Se8", "space_group": "C2/m", "share_of_atoms": 0.312, "formation_energy_eV_per_atom": -1.353, "structure_is_by_analogy": true}, {"formula": "MgSe", "space_group": "P6_3mc", "share_of_atoms": 0.154, "formation_energy_eV_per_atom": -1.473, "structure_is_from": "the Materials Project"}], "energy_above_that_mixture_meV_per_atom": 4}, "notes_on_the_results": {"notes": ["Through its 6 Se, Mg shares faces with 2 Ti, and corners with 12 Ti. Through its 6 Se, Ti1 shares edges with 6 Ti, and corners with 4 Mg. Through its 6 Se, Ti2 shares a face with 1 Mg, edges with 6 Ti, and corners with 2 Mg.", "The MgSe in the mixture lies 11 meV per atom below a measured form, which is in space group Fm-3m (COD 9008673).", "Learned potentials relaxed some other structures of this formula and put them higher, and DFT didn't calculate them, so one may still be lower. The nearest is in space group R-3m, and is estimated to lie about 15 meV per atom higher.", "The relaxed crystal is itself among the listed phases, one from Alexandria.", "The magnetic order is undecided, since the lowest states are too close to rank with confidence. DFT often gives a metal weak moments that the real one lacks, so this one's may not be real."]}, "run_times": {"relaxation_and_ground_state": ["The learned potential PET-MAD, first guess at the structure, which DFT may not use (13 atoms): 15 s on 4 vCPUs (AMD EPYC).", "r²SCAN single point, 2 runs (13 atoms): 14 s (32 k-points, spin-polarised) and 20 s (108 k-points, light settings) on 4 vCPUs (AMD EPYC).", "r²SCAN single point, 30 runs (spin-polarised): from 11 s (26 atoms, 60 k-points, light settings) to 3.3 min (26 atoms, 180 k-points) on 16 vCPUs, summing to 20 min.", "r²SCAN relaxation, 5 runs (spin-polarised): from 30 s (13 atoms, 135 k-points, 6 steps) to 5.1 min (26 atoms, 75 k-points, 6 steps) on 16 vCPUs (AMD EPYC), summing to 11 min.", "r²SCAN single point (13 atoms, 108 k-points, spin-polarised, light settings): 71 s on 16 vCPUs (AMD EPYC).", "r²SCAN single point with band energies, 2 runs (13 atoms, 360 k-points, spin-polarised): 33 s (bands at 5 k-points) and 72 s (bands at 239 k-points) on 16 vCPUs (AMD EPYC).", "Together these used 9.1 vCPU-hours."]}}